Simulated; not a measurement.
{"what": "The least recoil energy that knocks AlF off a surface, as in sputtering and in the ion step of plasma atomic layer etching", "surface": "bare Al(111), then modified (added F: 9 in the cell, or 10.9 per nm²)", "kick": "It's given to the group AlF, led by its Al, along the outward normal. All its atoms get the same velocity, whereas a real collision usually hits one. Of a recoil of the Al alone, only 59% would be the motion of the group as a whole, so its threshold could be quite different.", "series": "Other records change the material, its ending, the modifier, its coverage, the kicked atoms or the angle.", "method": "Born–Oppenheimer molecular dynamics in plane-wave PAW DFT, with r²SCAN in VASP, a cutoff of 400 eV and no dipole correction. It has a shifted 2×2 mesh, Gaussian smearing of 0.2 eV, whose free energy it follows, and the PAW files Al and F.", "search": "The kicked atoms are given one common velocity, and the rest start still, at 0 K. Velocity Verlet moves them on VASP's forces, with no thermostat and a time step that keeps each move under about 0.1 Å. As bonds stretch, the electrons are solved again from spin-polarised starts, and a lower state is taken. A trial near the threshold then goes back to about where that state became the lower. The energy that it still gains is added to the outward motion of the kicked atoms and their ligands. A trial ends once the leading atom has turned back, or has come clear, with whatever it carries, by 2.5 Å more than the covalent radii's sum and at least 4 Å, or by 0.8 Å less once it's over the whole slab and pulled by under 0.2 eV/Å. One that does neither in 1.6 ps or 700 steps, or that nears the slab's next image, counts as not leaving. One that is clear counts as leaving if it has energy to spare. That is its kinetic energy along the normal, less the binding that remains and the numerical drift of the total energy, of which a hot molecule, or one with atoms that weren't kicked, is charged only its rise's share. The binding comes from the slab and the fragment calculated apart, each neutral and as it stands. Kicks are tried until one that takes it off and one that doesn't lie within 6%. That assumes that a stronger kick never does less, which can fail where the atom runs into others or can take them with it. Where that seemed likely, a weaker kick was tried too.", "limits": "This is one site and one direction, and counts only the first flight. What leaves is taken to be neutral, and the electrons stay in their lowest state that was found. Their total spin is free to change, which a real flight may be too quick for, and would then cost more. There are no vibrations, which would spread the threshold, and no spin–orbit coupling, which would lower it for a heavy open-shell atom. It isn't the ion energy at which sputtering begins, since an ion passes on only part of its energy, and that has to be turned outwards.", "check_against_measurements": "Three thresholds in r²SCAN were checked against electron-beam damage. A threshold's largest part is the energy to free an atom, which was checked by 24 elements' cohesive energies, without zero-point or spin–orbit terms. In r²SCAN those are a mean of 0.36 eV (6%) off, and the differences between elements 0.51 eV (25%), of which 94% have the right sign. The three thresholds meet the marks that were set beforehand, but those differences miss theirs, of 20%, so a comparison between elemental solids is rough. Al's own cohesive energy is 3.61 eV, 6.5% over the measured one (Kittel, 2005). Its bonds to other elements weren't checked.", "slab": "Al₆₀F₉, over 83 Å². The slab was cut from the bulk crystal, with 5 atomic layers. The lowest 2 are held at the bulk's places. The modified layer is the lowest, in r²SCAN+rVV10 in our DFT code, of those that learned potentials proposed after 8,672 trial structures. A plasma leaves a layer that is less ordered, and often thicker. Its lattice is r²SCAN+rVV10's, from our DFT code. Its free atoms were relaxed in r²SCAN in VASP, to a largest force of 0.02 eV/Å.", "threshold_in_r²SCAN": {"eV": 8.12, "between_eV": [7.922, 8.323], "found": "as the middle of those two kicks, to within 2.5%", "the_Al_leaves_just_above_it_as": "AlF₂"}, "the_kicked_atoms": {"about": "In r²SCAN, before the kick. Bonds are judged by distance, up to 1.25 times the covalent radii's sum, but none is counted between a compound's cations, and only one for an H on a non-metal. Bader's charges scatter by about 0.1 e between like atoms.", "kicked_mass_Da": 46.0, "depth_of_the_Al_under_the_highest_atom_Å": 1.55, "bonds_to_the_rest_Å": {"Al–F": [1.77, 1.77, 1.83, 1.86]}, "bonds_within_the_group_Å": {"Al–F": [1.64]}, "Bader_charges_e": {"the_kicked_Al": 2.54, "the_whole_group": 1.71, "mean_of_the_atoms_that_hold_it": {"F": -0.9}}}, "frozen_removal_energy": {"about": "The energy to take the kicked atoms far away with every atom frozen, theirs and the slab's, as single points on the r²SCAN structure. The slab and the free atoms are each neutral, and each the lowest that a few starting spins led to. The other methods start from r²SCAN's electronic states, and only rVV10 has long-range dispersion. Nothing relaxes, so it's more than a desorption energy.", "eV": {"r²SCAN": 7.79, "r²SCAN+rVV10": 7.95, "PBEsol": 7.23, "RPBE": 6.19}, "the_methods": "agree that it costs energy", "spread_eV": 1.76, "spread_%_of_r²SCAN's": 22.6, "moments_in_r²SCAN_μB": {"free AlF": 0, "the slab that is left": 0.0}}, "trials_in_r²SCAN": [{"kick_eV": 6.501, "outcome": "the Al turned back", "after_fs": 183, "steps_calculated": 66, "highest_rise_of_the_group's_centre_Å": 1.33, "gained_by_changes_of_spin_state_eV": 0.02, "drift_of_the_total_energy_%_of_the_kick": 1.4}, {"kick_eV": 7.922, "outcome": "the Al turned back", "after_fs": 270, "steps_calculated": 95, "highest_rise_of_the_group's_centre_Å": 3.36, "gained_by_changes_of_spin_state_eV": 0.09, "drift_of_the_total_energy_%_of_the_kick": 0.5}, {"kick_eV": 8.323, "outcome": "AlF₂ leaves", "after_fs": 214, "steps_calculated": 80, "highest_rise_of_the_group's_centre_Å": 4.21, "kinetic_energy_along_the_normal_eV": 0.33, "binding_that_remains_eV": 0.06, "spare_eV": 0.24, "gained_by_changes_of_spin_state_eV": 0.01, "drift_of_the_total_energy_%_of_the_kick": 0.5}, {"kick_eV": 8.745, "outcome": "AlF₂ leaves", "after_fs": 186, "steps_calculated": 72, "highest_rise_of_the_group's_centre_Å": 4.52, "kinetic_energy_along_the_normal_eV": 0.82, "binding_that_remains_eV": 0.06, "spare_eV": 0.7, "gained_by_changes_of_spin_state_eV": 0.09, "drift_of_the_total_energy_%_of_the_kick": 0.9}, {"kick_eV": 9.654, "outcome": "AlF₂ leaves", "after_fs": 170, "steps_calculated": 76, "highest_rise_of_the_group's_centre_Å": 4.97, "kinetic_energy_along_the_normal_eV": 1.55, "binding_that_remains_eV": -0.01, "spare_eV": 1.52, "gained_by_changes_of_spin_state_eV": 0.03, "drift_of_the_total_energy_%_of_the_kick": 0.6}, {"kick_eV": 11.2, "outcome": "AlF₂ leaves", "after_fs": 166, "steps_calculated": 85, "highest_rise_of_the_group's_centre_Å": 5.38, "kinetic_energy_along_the_normal_eV": 2.0, "binding_that_remains_eV": 0.0, "spare_eV": 2.14, "gained_by_changes_of_spin_state_eV": 0.06, "drift_of_the_total_energy_%_of_the_kick": -1.8}], "the_slowest_flight_that_left": {"about": "In r²SCAN, after the kick of 8.323 eV. The rise, the kinetic energy and the pull are along the normal, for the centre of mass of the kicked atoms with any ligands that hung on them, less any that have broken away. Their moment is that within the PAW spheres, which hold only part of it.", "columns": ["fs", "rise_Å", "kinetic_energy_eV", "the_cell's_potential_energy_eV", "pull_back_eV_per_Å", "moment_μB"], "rows": [[9.01, 0.51, 6.57, 1.68, 5.73, 0.0], [21.26, 1.06, 3.25, 4.58, 5.45, 0.0], [36.84, 1.53, 1.57, 5.02, 1.98, 0.31], [59.1, 2.02, 0.88, 4.93, 0.79, 0.29], [86.66, 2.52, 0.64, 5.39, 0.93, 0.3], [119.35, 3.04, 0.84, 6.64, -0.08, 0.29], [152.04, 3.53, 0.47, 5.9, -1.93, 0.27], [194.54, 4.03, 0.22, 6.26, -1.16, 0.26]], "hardest_pull_eV_per_Å": 6.35, "at_a_rise_of_Å": 0.75, "as_AlF₂_comes_clear": {"angle_from_the_normal_deg": 40, "kinetic_energy_of_its_sideways_motion_eV": 0.23, "kinetic_energy_of_its_rotation_and_vibration_eV": 0.39, "kinetic_energy_of_the_slab_eV": 0.66, "largest_move_of_an_atom_of_the_slab_Å": 1.3}}, "tests_of_the_method": {"The frozen removal energy in r²SCAN on a shifted 4×4 mesh": {"eV": 7.76, "difference_eV": -0.03, "difference_%": -0.4}}, "structure": {"about": "In Å, with atoms counted from 0.", "cell": [[9.77, 0.0, 0.0], [-4.885, 8.461, 0.0], [0.0, 0.0, 27.6]], "symbols": ["Al", "Al", "Al", "Al", "Al", "Al", "Al", "Al", "Al", "Al", "Al", "Al", "Al", "Al", "Al", "Al", "Al", "Al", "Al", "Al", "Al", "Al", "Al", "Al", "Al", "Al", "Al", "Al", "Al", "Al", "Al", "Al", "Al", "Al", "Al", "Al", "Al", "Al", "Al", "Al", "Al", "Al", "Al", "Al", "Al", "Al", "Al", "Al", "Al", "Al", "Al", "Al", "Al", "Al", "Al", "Al", "Al", "Al", "Al", "Al", "F", "F", "F", "F", "F", "F", "F", "F", "F"], "positions": [[-1.628, 2.82, 2.0], [-1.628, 5.64, 2.0], [-4.071, 7.051, 2.0], [0.814, 1.41, 2.0], [0.814, 4.23, 2.0], [3.256, 0.0, 2.0], [3.256, 2.82, 2.0], [3.256, 5.64, 2.0], [0.814, 7.051, 2.0], [5.699, 1.41, 2.0], [5.699, 4.23, 2.0], [8.141, 0.0, 2.0], [-0.814, 1.41, 4.303], [-0.814, 4.23, 4.303], [-3.256, 5.64, 4.303], [1.628, 0.0, 4.303], [1.628, 2.82, 4.303], [-0.814, 7.051, 4.303], [4.071, 1.41, 4.303], [4.071, 4.23, 4.303], [1.628, 5.64, 4.303], [6.513, 0.0, 4.303], [6.513, 2.82, 4.303], [4.071, 7.051, 4.303], [-0.014, -0.024, 6.643], [-0.011, 2.808, 6.668], [-2.493, 4.209, 6.655], [-2.473, 7.033, 6.655], [2.442, 1.408, 6.679], [-0.01, 5.61, 6.645], [4.876, -0.028, 6.657], [4.85, 2.82, 6.687], [2.451, 4.206, 6.719], [2.442, 7.014, 6.67], [7.305, 1.379, 6.659], [4.87, 5.618, 6.686], [-4.101, 7.059, 9.128], [0.799, 1.397, 9.004], [-1.652, 2.818, 8.997], [-1.607, 5.638, 8.975], [3.258, -0.007, 8.996], [0.839, 4.24, 9.021], [0.829, 7.04, 8.984], [5.686, 1.429, 9.033], [3.294, 2.874, 9.229], [3.269, 5.661, 9.139], [8.143, -0.023, 9.009], [5.686, 4.267, 9.155], [-3.203, 5.726, 11.336], [1.651, -0.008, 11.522], [-0.925, 1.443, 11.262], [-0.848, 4.26, 11.314], [-0.717, 6.952, 11.288], [1.465, 2.767, 11.357], [1.81, 5.608, 11.471], [6.592, -0.073, 11.31], [4.134, 1.203, 11.358], [2.615, 1.712, 14.203], [4.451, 4.617, 13.792], [6.456, 2.9, 11.455], [1.759, 0.285, 13.36], [5.56, 3.385, 13.061], [4.847, 5.391, 15.189], [-4.374, 5.767, 12.711], [2.982, 5.162, 12.915], [1.56, 2.744, 13.226], [4.022, 1.25, 13.238], [3.534, 3.261, 14.529], [2.327, 1.263, 15.753]], "held_atoms": [0, 1, 2, 3, 4, 5, 6, 7, 8, 9, 10, 11, 12, 13, 14, 15, 16, 17, 18, 19, 20, 21, 22, 23], "kicked_atoms": [57, 68], "direction_of_the_kick": [0, 0, 1], "moves_of_over_0.2_Å_by_the_end_of_the_trial_at_8.323_eV": {"Al 36": [0.0, 0.05, 0.24], "Al 37": [0.1, 0.11, 0.26], "Al 40": [0.01, 0.13, 0.26], "Al 44": [0.04, 0.12, 1.12], "Al 45": [-0.03, -0.02, 0.24], "Al 48": [0.23, -0.38, -0.1], "Al 49": [-0.28, -0.3, 0.24], "Al 51": [0.23, -0.19, 0.15], "Al 53": [-0.08, -0.32, 0.68], "Al 54": [0.02, -0.17, 0.3], "Al 55": [-0.11, -0.13, 0.18], "Al 56": [-0.2, -0.24, 0.67], "Al 57": [0.75, 1.18, 4.37], "Al 58": [0.12, 0.25, 0.05], "Al 59": [-0.21, -0.29, 0.16], "F 60": [-1.19, -0.52, 0.07], "F 61": [-0.34, -0.11, 0.53], "F 64": [-0.03, 0.04, 0.39], "F 65": [-0.21, 0.03, 0.63], "F 66": [-0.14, -0.61, 0.6], "F 67": [0.17, -0.15, 2.42], "F 68": [1.7, 2.62, 3.99]}}, "run_times": ["r²SCAN relaxation in VASP (69 atoms): 748 s on 32 vCPUs (Intel Xeon).", "single point in VASP (r²SCAN), 8 runs (66 to 69 atoms): 162 to 817 s each on 32 vCPUs (AMD EPYC, Intel Xeon).", "single points of a free atom or molecule in VASP, in several spin states (r²SCAN), 5 runs (2 to 3 atoms): 32 to 77 s each on 16 vCPUs (AMD EPYC, Intel Xeon).", "a leg of a r²SCAN trajectory in VASP, 9 runs (69 atoms): 2,190 to 7,466 s each on 32 vCPUs (AMD EPYC, Intel Xeon).", "single points in VASP (r²SCAN, r²SCAN+rVV10, PBEsol, RPBE), 2 runs (67 to 69 atoms): 254 to 311 s each on 32 vCPUs (Intel Xeon).", "single points of a free atom or molecule in VASP, in several spin states (r²SCAN, r²SCAN+rVV10, PBEsol, RPBE) (2 atoms): 51 s on 16 vCPUs (Intel Xeon).", "r²SCAN single point in VASP, with Bader's charges by critic2 (69 atoms): 156 s on 32 vCPUs (AMD EPYC)."]}